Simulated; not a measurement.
{"formula": "Ba2GdCl7", "space_group": "P2_1/c", "property": "infrared spectrum", "method": {"name": "r²SCAN+rVV10, from the harmonic vibrations at Γ and the Born charges, with those charges from Berry phases, and with the electronic permittivity in HSE06", "program": "dft", "known_error": "In our tests of r²SCAN on 200 measured infrared and Raman lines of 41 crystals, half of the frequencies were within 1.6% and nine in ten within 7%, soft ones worst, but no intensity was compared with a measurement; none of those tests was on a magnet."}, "notes": ["In our tests HSE06's electronic permittivity was 5% below the measured one in MnO, and 7 to 25% below PBEsol+U's in four oxides.", "By symmetry, the optical modes are 30Ag + 30Bg, seen in Raman spectra alone; and 29Au + 28Bu, seen in infrared spectra alone.", "Only a few kinds of bond are examined in naming a mode's motion, so it may also stretch others.", "The lines are at their harmonic, transverse frequencies. Stability away from Γ wasn't calculated. Intensities are areas, averaged over directions and for a mole of the formula as it's written. A relative one has the largest as 100, and is null where symmetry forbids the line. Brackets give the direction of the field that is absorbed. Only the main shares of the kinetic energy are given.", "The remaining notes are on the crystal's structure and ground state.", "The gap of a halide in r²SCAN+rVV10 is typically 25 to 35% too narrow, by our tests.", "r²SCAN+rVV10 can choose the wrong magnetic order, or give one to a crystal that really has none."], "caution": "Some of these results are doubtful; see the notes after them.", "structure": {"cell": {"a": 6.763, "b": 15.57, "c": 10.53, "beta": 90.66}, "sites": [["Ba", "4e", 0.2361, 0.0616, 0.3248], ["Ba", "4e", 0.2369, 0.7209, 0.4486], ["Gd", "4e", 0.2825, 0.1266, 0.7839], ["Cl", "4e", 0.0087, 0.242, 0.305], ["Cl", "4e", 0.0104, 0.1044, 0.5843], ["Cl", "4e", 0.2077, 0.5433, 0.2873], ["Cl", "4e", 0.2171, 0.143, 0.0361], ["Cl", "4e", 0.3582, 0.57, 0.6221], ["Cl", "4e", 0.4954, 0.6036, 0.9297], ["Cl", "4e", 0.4963, 0.727, 0.2014]], "relaxed_in": "r²SCAN+rVV10", "starting_structure": "a measured one from the Crystallography Open Database"}, "values": {"infrared_active_lines": 57, "strongest_line_cm-1": 142, "its_intensity_km_per_mol": 225, "total_intensity_km_per_mol": 1633, "highest_polar_longitudinal_frequency_cm-1": 265, "lines": [{"frequency_cm-1": 34, "symmetry": "Au (∥ b)", "relative_intensity": 0, "raman_active": false, "kinetic_energy": "Ba 43%, Cl 42%, Gd 15%"}, {"frequency_cm-1": 39, "symmetry": "Ag", "relative_intensity": null, "raman_active": true, "kinetic_energy": "Ba 35%, Cl 34%, Gd 32%", "motion": "shifts GdCl₇ groups"}, {"frequency_cm-1": 41, "symmetry": "Ag", "relative_intensity": null, "raman_active": true, "kinetic_energy": "Ba 41%, Cl 30%, Gd 29%"}, {"frequency_cm-1": 44, "symmetry": "Bg", "relative_intensity": null, "raman_active": true, "kinetic_energy": "Cl 68%, Ba 24%"}, {"frequency_cm-1": 46, "symmetry": "Au (∥ b)", "relative_intensity": 0, "raman_active": false, "kinetic_energy": "Ba 51%, Cl 28%, Gd 21%"}, {"frequency_cm-1": 48, "symmetry": "Ag", "relative_intensity": null, "raman_active": true, "kinetic_energy": "Cl 65%, Gd 23%"}, {"frequency_cm-1": 52, "symmetry": "Ag", "relative_intensity": null, "raman_active": true, "kinetic_energy": "Ba 54%, Cl 35%"}, {"frequency_cm-1": 55, "symmetry": "Bu (⊥ b)", "relative_intensity": 9, "raman_active": false, "kinetic_energy": "Ba 56%, Cl 34%"}, {"frequency_cm-1": 55, "symmetry": "Bg", "relative_intensity": null, "raman_active": true, "kinetic_energy": "Cl 57%, Gd 30%", "motion": "shifts GdCl₇ groups"}, {"frequency_cm-1": 56, "symmetry": "Ag", "relative_intensity": null, "raman_active": true, "kinetic_energy": "Ba 71%, Cl 21%"}, {"frequency_cm-1": 58, "symmetry": "Au (∥ b)", "relative_intensity": 0, "raman_active": false, "kinetic_energy": "Ba 69%, Cl 29%"}, {"frequency_cm-1": 60, "symmetry": "Bg", "relative_intensity": null, "raman_active": true, "kinetic_energy": "Ba 71%, Cl 18%"}, {"frequency_cm-1": 62, "symmetry": "Bg", "relative_intensity": null, "raman_active": true, "kinetic_energy": "Ba 47%, Gd 34%, Cl 20%"}, {"frequency_cm-1": 62, "symmetry": "Bu (⊥ b)", "relative_intensity": 14, "raman_active": false, "kinetic_energy": "Cl 53%, Ba 45%"}, {"frequency_cm-1": 62, "symmetry": "Ag", "relative_intensity": null, "raman_active": true, "kinetic_energy": "Ba 63%, Cl 23%"}, {"frequency_cm-1": 64, "symmetry": "Au (∥ b)", "relative_intensity": 0, "raman_active": false, "kinetic_energy": "Cl 66%, Ba 27%"}, {"frequency_cm-1": 68, "symmetry": "Bg", "relative_intensity": null, "raman_active": true, "kinetic_energy": "Ba 69%, Cl 19%"}, {"frequency_cm-1": 69, "symmetry": "Bu (⊥ b)", "relative_intensity": 3, "raman_active": false, "kinetic_energy": "Ba 54%, Gd 23%, Cl 22%"}, {"frequency_cm-1": 69, "symmetry": "Au (∥ b)", "relative_intensity": 7, "raman_active": false, "kinetic_energy": "Cl 56%, Ba 40%"}, {"frequency_cm-1": 69, "symmetry": "Bu (⊥ b)", "relative_intensity": 2, "raman_active": false, "kinetic_energy": "Ba 60%, Cl 27%"}, {"frequency_cm-1": 71, "symmetry": "Bg", "relative_intensity": null, "raman_active": true, "kinetic_energy": "Ba 79%"}, {"frequency_cm-1": 74, "symmetry": "Ag", "relative_intensity": null, "raman_active": true, "kinetic_energy": "Ba 75%"}, {"frequency_cm-1": 75, "symmetry": "Bg", "relative_intensity": null, "raman_active": true, "kinetic_energy": "Ba 68%, Cl 32%"}, {"frequency_cm-1": 78, "symmetry": "Bu (⊥ b)", "relative_intensity": 12, "raman_active": false, "kinetic_energy": "Ba 51%, Cl 37%"}, {"frequency_cm-1": 78, "symmetry": "Au (∥ b)", "relative_intensity": 0, "raman_active": false, "kinetic_energy": "Ba 34%, Cl 34%, Gd 32%"}, {"frequency_cm-1": 79, "symmetry": "Bg", "relative_intensity": null, "raman_active": true, "kinetic_energy": "Cl 35%, Ba 35%, Gd 30%"}, {"frequency_cm-1": 81, "symmetry": "Au (∥ b)", "relative_intensity": 0, "raman_active": false, "kinetic_energy": "Gd 38%, Cl 32%, Ba 29%"}, {"frequency_cm-1": 83, "symmetry": "Bu (⊥ b)", "relative_intensity": 2, "raman_active": false, "kinetic_energy": "Ba 44%, Cl 38%, Gd 18%"}, {"frequency_cm-1": 85, "symmetry": "Ag", "relative_intensity": null, "raman_active": true, "kinetic_energy": "Cl 60%, Ba 37%"}, {"frequency_cm-1": 86, "symmetry": "Bu (⊥ b)", "relative_intensity": 10, "raman_active": false, "kinetic_energy": "Cl 51%, Ba 39%"}, {"frequency_cm-1": 88, "symmetry": "Bg", "relative_intensity": null, "raman_active": true, "kinetic_energy": "Cl 56%, Gd 25%, Ba 19%"}, {"frequency_cm-1": 89, "symmetry": "Au (∥ b)", "relative_intensity": 7, "raman_active": false, "kinetic_energy": "Cl 48%, Ba 39%"}, {"frequency_cm-1": 90, "symmetry": "Ag", "relative_intensity": null, "raman_active": true, "kinetic_energy": "Cl 68%, Ba 28%"}, {"frequency_cm-1": 93, "symmetry": "Bg", "relative_intensity": null, "raman_active": true, "kinetic_energy": "Cl 65%, Ba 24%", "motion": "bends GdCl₇ groups"}, {"frequency_cm-1": 94, "symmetry": "Au (∥ b)", "relative_intensity": 3, "raman_active": false, "kinetic_energy": "Cl 66%, Ba 30%"}, {"frequency_cm-1": 96, "symmetry": "Bu (⊥ b)", "relative_intensity": 8, "raman_active": false, "kinetic_energy": "Cl 51%, Ba 26%, Gd 23%"}, {"frequency_cm-1": 97, "symmetry": "Bg", "relative_intensity": null, "raman_active": true, "kinetic_energy": "Cl 66%, Gd 18%, Ba 17%"}, {"frequency_cm-1": 97, "symmetry": "Ag", "relative_intensity": null, "raman_active": true, "kinetic_energy": "Cl 72%, Ba 19%", "motion": "bends GdCl₇ groups"}, {"frequency_cm-1": 101, "symmetry": "Bu (⊥ b)", "relative_intensity": 13, "raman_active": false, "kinetic_energy": "Cl 48%, Ba 30%, Gd 23%"}, {"frequency_cm-1": 103, "symmetry": "Au (∥ b)", "relative_intensity": 0, "raman_active": false, "kinetic_energy": "Cl 88%"}, {"frequency_cm-1": 104, "symmetry": "Ag", "relative_intensity": null, "raman_active": true, "kinetic_energy": "Ba 44%, Cl 37%, Gd 20%"}, {"frequency_cm-1": 104, "symmetry": "Au (∥ b)", "relative_intensity": 5, "raman_active": false, "kinetic_energy": "Ba 77%, Cl 19%"}, {"frequency_cm-1": 106, "symmetry": "Bu (⊥ b)", "relative_intensity": 5, "raman_active": false, "kinetic_energy": "Cl 80%, Ba 18%"}, {"frequency_cm-1": 107, "symmetry": "Ag", "relative_intensity": null, "raman_active": true, "kinetic_energy": "Ba 49%, Cl 43%"}, {"frequency_cm-1": 111, "symmetry": "Au (∥ b)", "relative_intensity": 17, "raman_active": false, "kinetic_energy": "Cl 48%, Ba 43%"}, {"frequency_cm-1": 111, "symmetry": "Bg", "relative_intensity": null, "raman_active": true, "kinetic_energy": "Cl 92%", "motion": "bends GdCl₇ groups"}, {"frequency_cm-1": 112, "symmetry": "Bu (⊥ b)", "relative_intensity": 5, "raman_active": false, "kinetic_energy": "Cl 79%, Ba 17%"}, {"frequency_cm-1": 113, "symmetry": "Au (∥ b)", "relative_intensity": 5, "raman_active": false, "kinetic_energy": "Cl 83%", "motion": "bends GdCl₇ groups"}, {"frequency_cm-1": 116, "symmetry": "Bg", "relative_intensity": null, "raman_active": true, "kinetic_energy": "Ba 51%, Cl 46%"}, {"frequency_cm-1": 116, "symmetry": "Ag", "relative_intensity": null, "raman_active": true, "kinetic_energy": "Cl 71%, Ba 17%"}, {"frequency_cm-1": 117, "symmetry": "Bu (⊥ b)", "relative_intensity": 1, "raman_active": false, "kinetic_energy": "Cl 68%, Ba 22%"}, {"frequency_cm-1": 122, "symmetry": "Bu (⊥ b)", "relative_intensity": 5, "raman_active": false, "kinetic_energy": "Cl 86%", "motion": "bends GdCl₇ groups"}, {"frequency_cm-1": 124, "symmetry": "Bg", "relative_intensity": null, "raman_active": true, "kinetic_energy": "Cl 65%, Ba 23%"}, {"frequency_cm-1": 125, "symmetry": "Au (∥ b)", "relative_intensity": 14, "raman_active": false, "kinetic_energy": "Cl 80%, Ba 15%"}, {"frequency_cm-1": 126, "symmetry": "Ag", "relative_intensity": null, "raman_active": true, "kinetic_energy": "Cl 78%, Ba 16%"}, {"frequency_cm-1": 126, "symmetry": "Bg", "relative_intensity": null, "raman_active": true, "kinetic_energy": "Cl 83%"}, {"frequency_cm-1": 132, "symmetry": "Au (∥ b)", "relative_intensity": 9, "raman_active": false, "kinetic_energy": "Cl 71%, Ba 17%", "motion": "bends GdCl₇ groups"}, {"frequency_cm-1": 135, "symmetry": "Bu (⊥ b)", "relative_intensity": 4, "raman_active": false, "kinetic_energy": "Cl 96%", "motion": "bends GdCl₇ groups"}, {"frequency_cm-1": 136, "symmetry": "Ag", "relative_intensity": null, "raman_active": true, "kinetic_energy": "Cl 94%", "motion": "bends GdCl₇ groups"}, {"frequency_cm-1": 138, "symmetry": "Bg", "relative_intensity": null, "raman_active": true, "kinetic_energy": "Cl 80%", "motion": "bends GdCl₇ groups"}, {"frequency_cm-1": 138, "symmetry": "Ag", "relative_intensity": null, "raman_active": true, "kinetic_energy": "Cl 92%"}, {"frequency_cm-1": 139, "symmetry": "Bu (⊥ b)", "relative_intensity": 31, "raman_active": false, "kinetic_energy": "Cl 85%", "motion": "bends GdCl₇ groups"}, {"frequency_cm-1": 140, "symmetry": "Au (∥ b)", "relative_intensity": 4, "raman_active": false, "kinetic_energy": "Cl 70%, Gd 26%", "motion": "bends GdCl₇ groups"}, {"frequency_cm-1": 142, "symmetry": "Bu (⊥ b)", "relative_intensity": 100, "raman_active": false, "kinetic_energy": "Cl 69%, Gd 24%", "motion": "bends GdCl₇ groups"}, {"frequency_cm-1": 147, "symmetry": "Ag", "relative_intensity": null, "raman_active": true, "kinetic_energy": "Cl 79%", "motion": "bends GdCl₇ groups"}, {"frequency_cm-1": 149, "symmetry": "Au (∥ b)", "relative_intensity": 33, "raman_active": false, "kinetic_energy": "Cl 80%, Gd 18%", "motion": "bends GdCl₇ groups"}, {"frequency_cm-1": 150, "symmetry": "Ag", "relative_intensity": null, "raman_active": true, "kinetic_energy": "Cl 79%", "motion": "bends GdCl₇ groups"}, {"frequency_cm-1": 150, "symmetry": "Bg", "relative_intensity": null, "raman_active": true, "kinetic_energy": "Cl 83%", "motion": "bends GdCl₇ groups"}, {"frequency_cm-1": 153, "symmetry": "Bu (⊥ b)", "relative_intensity": 90, "raman_active": false, "kinetic_energy": "Cl 79%"}, {"frequency_cm-1": 158, "symmetry": "Au (∥ b)", "relative_intensity": 16, "raman_active": false, "kinetic_energy": "Cl 94%", "motion": "bends GdCl₇ groups"}, {"frequency_cm-1": 160, "symmetry": "Ag", "relative_intensity": null, "raman_active": true, "kinetic_energy": "Cl 89%"}, {"frequency_cm-1": 163, "symmetry": "Bg", "relative_intensity": null, "raman_active": true, "kinetic_energy": "Cl 96%", "motion": "bends GdCl₇ groups"}, {"frequency_cm-1": 164, "symmetry": "Bg", "relative_intensity": null, "raman_active": true, "kinetic_energy": "Cl 97%"}, {"frequency_cm-1": 165, "symmetry": "Ag", "relative_intensity": null, "raman_active": true, "kinetic_energy": "Cl 97%", "motion": "bends GdCl₇ groups"}, {"frequency_cm-1": 166, "symmetry": "Bu (⊥ b)", "relative_intensity": 4, "raman_active": false, "kinetic_energy": "Cl 95%", "motion": "bends GdCl₇ groups"}, {"frequency_cm-1": 168, "symmetry": "Au (∥ b)", "relative_intensity": 8, "raman_active": false, "kinetic_energy": "Cl 95%", "motion": "stretches Gd–Cl antisymmetrically"}, {"frequency_cm-1": 171, "symmetry": "Bg", "relative_intensity": null, "raman_active": true, "kinetic_energy": "Cl 93%", "motion": "bends GdCl₇ groups"}, {"frequency_cm-1": 171, "symmetry": "Bu (⊥ b)", "relative_intensity": 16, "raman_active": false, "kinetic_energy": "Cl 94%", "motion": "bends GdCl₇ groups"}, {"frequency_cm-1": 173, "symmetry": "Ag", "relative_intensity": null, "raman_active": true, "kinetic_energy": "Cl 94%", "motion": "bends GdCl₇ groups"}, {"frequency_cm-1": 178, "symmetry": "Bg", "relative_intensity": null, "raman_active": true, "kinetic_energy": "Cl 98%", "motion": "stretches Gd–Cl antisymmetrically"}, {"frequency_cm-1": 182, "symmetry": "Ag", "relative_intensity": null, "raman_active": true, "kinetic_energy": "Cl 83%"}, {"frequency_cm-1": 182, "symmetry": "Bu (⊥ b)", "relative_intensity": 48, "raman_active": false, "kinetic_energy": "Cl 88%"}, {"frequency_cm-1": 183, "symmetry": "Au (∥ b)", "relative_intensity": 6, "raman_active": false, "kinetic_energy": "Cl 93%"}, {"frequency_cm-1": 187, "symmetry": "Ag", "relative_intensity": null, "raman_active": true, "kinetic_energy": "Cl 91%", "motion": "stretches Gd–Cl antisymmetrically"}, {"frequency_cm-1": 189, "symmetry": "Au (∥ b)", "relative_intensity": 38, "raman_active": false, "kinetic_energy": "Cl 92%", "motion": "bends GdCl₇ groups"}, {"frequency_cm-1": 190, "symmetry": "Bu (⊥ b)", "relative_intensity": 12, "raman_active": false, "kinetic_energy": "Cl 97%", "motion": "stretches Gd–Cl antisymmetrically"}, {"frequency_cm-1": 190, "symmetry": "Au (∥ b)", "relative_intensity": 3, "raman_active": false, "kinetic_energy": "Cl 94%"}, {"frequency_cm-1": 193, "symmetry": "Bg", "relative_intensity": null, "raman_active": true, "kinetic_energy": "Cl 91%"}, {"frequency_cm-1": 199, "symmetry": "Bg", "relative_intensity": null, "raman_active": true, "kinetic_energy": "Cl 90%", "motion": "bends GdCl₇ groups"}, {"frequency_cm-1": 201, "symmetry": "Au (∥ b)", "relative_intensity": 1, "raman_active": false, "kinetic_energy": "Cl 98%", "motion": "bends GdCl₇ groups"}, {"frequency_cm-1": 203, "symmetry": "Bu (⊥ b)", "relative_intensity": 18, "raman_active": false, "kinetic_energy": "Cl 91%"}, {"frequency_cm-1": 204, "symmetry": "Ag", "relative_intensity": null, "raman_active": true, "kinetic_energy": "Cl 93%", "motion": "bends GdCl₇ groups"}, {"frequency_cm-1": 204, "symmetry": "Bg", "relative_intensity": null, "raman_active": true, "kinetic_energy": "Cl 97%", "motion": "bends GdCl₇ groups"}, {"frequency_cm-1": 208, "symmetry": "Ag", "relative_intensity": null, "raman_active": true, "kinetic_energy": "Cl 98%", "motion": "bends GdCl₇ groups"}, {"frequency_cm-1": 208, "symmetry": "Au (∥ b)", "relative_intensity": 39, "raman_active": false, "kinetic_energy": "Cl 85%", "motion": "stretches Gd–Cl antisymmetrically"}, {"frequency_cm-1": 211, "symmetry": "Bg", "relative_intensity": null, "raman_active": true, "kinetic_energy": "Cl 95%"}, {"frequency_cm-1": 214, "symmetry": "Bu (⊥ b)", "relative_intensity": 8, "raman_active": false, "kinetic_energy": "Cl 96%", "motion": "bends GdCl₇ groups"}, {"frequency_cm-1": 214, "symmetry": "Au (∥ b)", "relative_intensity": 11, "raman_active": false, "kinetic_energy": "Cl 95%", "motion": "bends GdCl₇ groups"}, {"frequency_cm-1": 215, "symmetry": "Bg", "relative_intensity": null, "raman_active": true, "kinetic_energy": "Cl 94%", "motion": "bends GdCl₇ groups"}, {"frequency_cm-1": 215, "symmetry": "Ag", "relative_intensity": null, "raman_active": true, "kinetic_energy": "Cl 93%"}, {"frequency_cm-1": 215, "symmetry": "Bu (⊥ b)", "relative_intensity": 3, "raman_active": false, "kinetic_energy": "Cl 99%", "motion": "stretches Gd–Cl antisymmetrically"}, {"frequency_cm-1": 219, "symmetry": "Au (∥ b)", "relative_intensity": 0, "raman_active": false, "kinetic_energy": "Cl 94%"}, {"frequency_cm-1": 219, "symmetry": "Bg", "relative_intensity": null, "raman_active": true, "kinetic_energy": "Cl 94%"}, {"frequency_cm-1": 219, "symmetry": "Ag", "relative_intensity": null, "raman_active": true, "kinetic_energy": "Cl 87%", "motion": "stretches Gd–Cl antisymmetrically"}, {"frequency_cm-1": 222, "symmetry": "Bu (⊥ b)", "relative_intensity": 17, "raman_active": false, "kinetic_energy": "Cl 94%", "motion": "bends GdCl₇ groups"}, {"frequency_cm-1": 226, "symmetry": "Au (∥ b)", "relative_intensity": 2, "raman_active": false, "kinetic_energy": "Cl 96%", "motion": "stretches Gd–Cl antisymmetrically"}, {"frequency_cm-1": 227, "symmetry": "Ag", "relative_intensity": null, "raman_active": true, "kinetic_energy": "Cl 97%"}, {"frequency_cm-1": 228, "symmetry": "Bu (⊥ b)", "relative_intensity": 31, "raman_active": false, "kinetic_energy": "Cl 91%", "motion": "stretches Gd–Cl antisymmetrically"}, {"frequency_cm-1": 229, "symmetry": "Ag", "relative_intensity": null, "raman_active": true, "kinetic_energy": "Cl 88%", "motion": "stretches Gd–Cl antisymmetrically"}, {"frequency_cm-1": 230, "symmetry": "Bg", "relative_intensity": null, "raman_active": true, "kinetic_energy": "Cl 83%, Gd 15%", "motion": "stretches Gd–Cl antisymmetrically"}, {"frequency_cm-1": 236, "symmetry": "Au (∥ b)", "relative_intensity": 20, "raman_active": false, "kinetic_energy": "Cl 89%", "motion": "stretches Gd–Cl antisymmetrically"}, {"frequency_cm-1": 251, "symmetry": "Bg", "relative_intensity": null, "raman_active": true, "kinetic_energy": "Cl 80%, Gd 19%", "motion": "stretches Gd–Cl antisymmetrically"}, {"frequency_cm-1": 256, "symmetry": "Bu (⊥ b)", "relative_intensity": 0, "raman_active": false, "kinetic_energy": "Cl 98%", "motion": "stretches Gd–Cl symmetrically"}, {"frequency_cm-1": 257, "symmetry": "Bg", "relative_intensity": null, "raman_active": true, "kinetic_energy": "Cl 97%", "motion": "stretches Gd–Cl symmetrically"}, {"frequency_cm-1": 260, "symmetry": "Au (∥ b)", "relative_intensity": 0, "raman_active": false, "kinetic_energy": "Cl 98%", "motion": "stretches Gd–Cl symmetrically"}, {"frequency_cm-1": 261, "symmetry": "Bu (⊥ b)", "relative_intensity": 2, "raman_active": false, "kinetic_energy": "Cl 81%, Gd 17%", "motion": "stretches Gd–Cl antisymmetrically"}, {"frequency_cm-1": 262, "symmetry": "Ag", "relative_intensity": null, "raman_active": true, "kinetic_energy": "Cl 100%", "motion": "stretches Gd–Cl symmetrically"}]}, "ground_state": {"method": "r²SCAN+rVV10", "program": "dft", "energy_above_hull_meV_per_atom": 0, "magnetic_order": "ferromagnetic", "kind_of_order_is_decided_in_this_method": false}, "notes_on_the_results": {"notes": ["The second strongest line, at 153 cm⁻¹, is 90% as strong as the strongest, so a small error could make them change places.", "The Born charges, as means over directions and each element's atoms, are 2.74 for Ba, 3.64 for Gd and −1.30 for Cl. A line's dipole needn't follow from the mean Born charges, since their principal values run from −2.09 to −0.69 for Cl.", "The remaining notes are on the crystal's structure and ground state.", "Learned potentials relaxed some other structures of this formula and put them higher, and DFT didn't calculate them, so one may still be lower.", "The magnetic order is undecided, since the lowest states are too close to rank with confidence."]}, "run_times": {"this_property": ["r²SCAN+rVV10 finite-difference Γ-point phonons with their ground state (40 atoms, 12 k-points, spin-polarised): 47 min on 16 vCPUs (Intel Xeon).", "r²SCAN+rVV10 single point with Berry-phase polarisation, 61 runs (40 atoms, 24 k-points, spin-polarised): 39 s to 3.5 min each on 16 vCPUs, summing to 95 min.", "HSE06 single point (40 atoms, 4 k-points, spin-polarised): 2.2 min on 16 vCPUs (Intel Xeon).", "HSE06 DFPT permittivity and Born charges with their ground state (40 atoms, 4 k-points, further k-points of its own for the field's response, spin-polarised): 27 min on 32 vCPUs (Intel Xeon).", "Together these used 53 vCPU-hours."]}}